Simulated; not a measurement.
{"formula": "KTbTe4", "space_group": "P4/nbm", "property": "refractive index and optical absorption", "method": {"name": "r²SCAN+rVV10 by independent particles, moved to HSE06's gap, without excitons, local fields, phonons or spin–orbit coupling", "program": "our DFT code", "known_error": "We have no test with 4f electrons held in the core, and in our tests on 54 other crystals with direct gaps over 1.2 eV, it missed the refractive index measured below the gap by 3% on average."}, "notes": ["Local fields, which are strong in a molecule or a molecular ion, would lower the index most along its bonds, and can halve the birefringence. If p, d or f levels of Te form a band edge, spin–orbit coupling mixes them, which can brighten a weak or forbidden transition, though not one that parity forbids. The 4f electrons of Tb are held in the core, so every transition from or to them is missing, and the real crystal can absorb light below these onsets.", "The onsets share the error of HSE06's gap. In our tests on six semiconductors with 4f electrons in the core, HSE06's gap was narrower than the measured one, mostly an edge of absorption, by 0.35 eV on average and by up to 0.6.", "The remaining notes are on the crystal's structure and ground state.", "Tb is calculated as trivalent, with its 4f electrons held in the core, so their moment and levels are left out. Its PAW file is pslibrary's, regenerated with an added f projector that was set by agreement with VASP.", "Without spin–orbit coupling, a narrow gap in r²SCAN+rVV10 of a compound of Sb, Te, Hg or Tl can be too wide as well as too narrow.", "The ground state's values with spin–orbit coupling are our DFT code's without it, plus the changes that VASP finds in r²SCAN, since our DFT code can't add it with our PAW files that hold 4f electrons in the core."], "caution": "Some of these results are doubtful; see the notes after them.", "values": {"refractive_index_at_long_wavelengths": 3.07, "electronic_permittivity": 9.44, "refractive_index_at_589_nm": 4.28, "refractive_index_at_589_nm_by_polarisation": {"across c": 4.91, "along c": 2.6}, "birefringence_at_long_wavelengths": 0.933, "birefringence_at_589_nm": 2.305, "abbe_number": null, "onset_of_direct_absorption_at_1_per_μm_eV": 1.88, "onset_above_band_gap_eV": 1.22, "onset_of_direct_absorption_at_10_per_μm_eV": 1.99, "direct_absorption_at_589_nm_per_μm": 14, "efficiency_of_an_ideal_solar_cell_0.5_μm_thick_by_direct_absorption_percent": 5.9}, "structure": {"origin_choice": 2, "cell": {"a": 6.83, "c": 8.621}, "sites": [["K", "2a", 0.25, 0.25, 0], ["Tb", "2b", 0.25, 0.25, 0.5], ["Te", "8m", 0.1051, 0.8949, 0.2869]], "relaxed_in": "r²SCAN+rVV10", "starting_structure": "a calculated one, made by putting other elements into a structure from the Materials Project or the Crystallography Open Database and relaxing it with the learned potential PET-OMat"}, "ground_state": {"method": "r²SCAN+rVV10", "program": "our DFT code", "energy_above_hull_meV_per_atom": 0, "magnetic_order_without_4f_moments": "none"}, "notes_on_the_results": {"notes": ["Every transition is moved up by 0.36 eV, which makes the least direct gap 1.60 eV, as in HSE06. The band gap in HSE06 is 0.66 eV, and without phonons nothing is absorbed between the two.", "The transition across r²SCAN+rVV10's least direct gap, at Γ, is forbidden or nearly so: its Kane energy 2|p|²/m is under 0.01 eV. The first transition at that point whose mean Kane energy is 1 eV or more lies 0.57 eV higher.", "The polarisations' onsets lie close together: their spread, from where one reaches 1 per μm to where all do, is 0.01 eV.", "Up to 9 eV, the mean ε₂, smoothed by 0.1 eV, has peaks of 13 at 3.2 eV, 10 at 4.0 eV and 9.0 at 5.4 eV.", "Light of 589 nm lies above the direct gap, so the index there is the real part of a complex one, which we haven't tested and which can change fast with the wavelength. The mean index doesn't rise from 656 nm to 486, where it is 3.98 and 3.55, so it has no Abbe number.", "Sunlight (AM1.5G) offers 61.1 mA/cm² above the band gap of 0.66 eV, of which a film 500 nm thick on a mirror, with no reflection at its front, absorbs 17.9 by direct transitions. With only the radiative loss of a perfect absorber with that gap, a film's efficiency would be 5.9%. With so indirect a gap a real film also absorbs with a phonon's help, as silicon does, and could be far more efficient.", "Spin–orbit coupling, which is left out, narrows the least direct gap by an estimated 0.07 eV, and may move the onsets by as much."]}, "run_times": {"this_property": ["Our DFT code, HSE06 single point with band energies (12 atoms, 54 k-points, bands at 7 k-points): 7.7 min on 16 vCPUs (Intel Xeon).", "Our DFT code, r²SCAN+rVV10 single point with independent-particle optics (12 atoms, 100 k-points, 164 bands, k·p interpolation between the k-points): 2.1 min on 4 vCPUs (Intel Xeon).", "Our DFT code, r²SCAN+rVV10 single point with independent-particle optics (12 atoms, 100 k-points, 1 k-point for the optics, 31 empty bands): 48 s on 4 vCPUs (Intel Xeon).", "Together these used 2.2 vCPU-hours."]}}